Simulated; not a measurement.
{"formula": "Be3N2", "space_group": "Ia-3", "property": "effective masses", "method": {"name": "r²SCAN without spin–orbit coupling or phonons, as the bare bands' conductivity masses, averaged over each edge's carriers at 300 K", "program": "The DFT code and BoltzTraP2 26.3.1", "known_error": "In our tests against HSE06 with spin–orbit coupling, r²SCAN's mean masses were 8% off for the electrons of 12 semiconductors and 13% off for the holes of nine, which were mostly too light."}, "notes": ["The distance to the next band is the least at one k-point, among the states within 0.1 eV of the edge.", "The remaining notes are on the crystal's structure and ground state.", "The gap in r²SCAN is typically 20 to 30% too narrow, by our tests."], "structure": {"cell": {"a": 8.114}, "sites": [["Be", "48e", 0.1043, 0.1361, 0.6302], ["N", "8a", 0, 0, 0], ["N", "24d", 0.271, 0, 0.25]], "relaxed_in": "r²SCAN", "starting_structure": "a measured one from the Crystallography Open Database"}, "values": {"electron_mass_mₑ": 0.38, "electron_density_of_states_mass_mₑ": 0.6, "effective_density_of_conduction_states_at_300_K_per_cm3": 1.2e+19, "conduction_bottom_at": "Γ", "distance_to_the_next_conduction_band_eV": 0.0, "hole_mass_mₑ": 1.1, "hole_density_of_states_mass_mₑ": 3.4, "effective_density_of_valence_states_at_300_K_per_cm3": 1.6e+20, "valence_top_at": "Γ", "distance_to_the_next_valence_band_eV": 0.0}, "ground_state": {"method": "r²SCAN", "program": "dft", "energy_above_hull_meV_per_atom": 0, "magnetic_order": "none"}, "notes_on_the_results": {"notes": ["Two bands meet at the conduction bottom.", "Three bands meet at the valence top."]}, "run_times": {"this_property": ["r²SCAN single point with band energies, 6 runs (40 atoms, 32 k-points): from 7 s (bands at 18 k-points) to 27 s (bands at 320 k-points) on 16 vCPUs (AMD EPYC), summing to 1.8 min.", "r²SCAN single point with band energies (40 atoms, 32 k-points, bands at 1 k-point): 11 s on 4 vCPUs (AMD EPYC).", "BoltzTraP2, band interpolation and Boltzmann transport (40 atoms, 6 bands, 539 irreducible k-points): 11 s on 4 vCPUs (Intel Xeon).", "Together these used 30 vCPU-minutes."]}}